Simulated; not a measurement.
{"formula": "Ba5PtAg", "space_group": "P2_1/m", "property": "electric field gradients and quadrupole couplings", "method": {"name": "r²SCAN", "program": "dft", "known_error": "These runs use the DFT code's usual PAW data, as the ground state did."}, "notes": ["The gradients are for atoms at rest. Vzz is the tensor's principal value of largest size. A coupling is the size of eQVzz/h, for the isotope's tabulated quadrupole moment Q (Stone, IAEA, INDC(NDS)-0833, 2021). A site's number counts its element's sites in the structure's order.", "Spin–orbit coupling is left out, which can move the gradients at and beside Pt. In our tests it moved some heavy elements' by next to nothing, and Bi's in Bi₂Se₃ by over half.", "We haven't compared a gradient at Pt with measurement, so the known error doesn't cover it.", "The gradients are those of the magnetic state, whose order, uneven filling of the orbitals or slight distortion can give a site a gradient or an asymmetry that the structure's symmetry forbids. Where it makes a site's atoms differ, the largest is given. An NQR line leaves out the hyperfine field of that order, which would split it.", "The remaining notes are on the crystal's structure and ground state.", "r²SCAN can give a metal moments that are too large, or that the real one lacks, and can choose the wrong order."], "caution": "Some of these results are doubtful; see the notes after them.", "structure": {"cell": {"a": 10.874, "b": 4.695, "c": 13.348, "beta": 87.9}, "sites": [["Ba", "2e", 0.019, 0.25, 0.143], ["Ba", "2e", 0.3334, 0.25, 0.777], ["Ba", "2e", 0.3459, 0.25, 0.351], ["Ba", "2e", 0.6482, 0.25, 0.9409], ["Ba", "2e", 0.8826, 0.25, 0.4295], ["Pt", "2e", 0.5025, 0.25, 0.1533], ["Ag", "2e", 0.9066, 0.25, 0.6824]], "relaxed_in": "r²SCAN", "starting_structure": "a calculated one from the Alexandria database"}, "values": {"sites": {"Ba1": {"Vzz_1e21_V_per_m2": 4.42, "asymmetry": 0.68, "isotope": "137Ba", "quadrupole_coupling_size_MHz": 25.2, "highest_NQR_line_MHz": 13.6}, "Ba2": {"Vzz_1e21_V_per_m2": -5.12, "asymmetry": 0.76, "isotope": "137Ba", "quadrupole_coupling_size_MHz": 29.2, "highest_NQR_line_MHz": 16.0}, "Ba3": {"Vzz_1e21_V_per_m2": -4.71, "asymmetry": 0.99, "isotope": "137Ba", "quadrupole_coupling_size_MHz": 26.9, "highest_NQR_line_MHz": 15.5}, "Ba4": {"Vzz_1e21_V_per_m2": 2.28, "asymmetry": 0.23, "isotope": "137Ba", "quadrupole_coupling_size_MHz": 13.0, "highest_NQR_line_MHz": 6.57}, "Ba5": {"Vzz_1e21_V_per_m2": 4.86, "asymmetry": 0.52, "isotope": "137Ba", "quadrupole_coupling_size_MHz": 27.7, "highest_NQR_line_MHz": 14.5}, "Pt": {"Vzz_1e21_V_per_m2": -6.65, "asymmetry": 0.24, "Vzz_axis": "at 76° to its shortest bond (to Ba)"}, "Ag": {"Vzz_1e21_V_per_m2": -5.94, "asymmetry": 0.24}}}, "ground_state": {"method": "r²SCAN", "program": "dft", "energy_above_hull_meV_per_atom": null, "magnetic_order": "ferromagnetic", "kind_of_order_is_decided_in_this_method": false}, "notes_on_the_results": {"notes": ["By Löwdin's projections in the DFT code, Pt's d orbitals hold 9.19 electrons, and dxy + dx²−y² − (dxz + dyz)/2 − dz² is −0.02, with z along the axis of Vzz. These counts move charge from anions to cations, so they compare only between sites with like neighbours, and to about 0.03 electron. A positive imbalance makes Vzz more positive, but uneven p orbitals, which aren't counted, often outweigh it.", "The gradient at Pt is what is left of large parts that cancel.", "At Ba1, Ba2, Ba3, Ba4, Ba5 and Ag, a coarser mesh of k-points may change the gradient by up to a quarter, or by 0.04 × 10²¹ V/m² where it is small.", "Where the asymmetry is near 1, Vzz's sign and axis say little.", "The remaining notes are on the crystal's structure and ground state.", "The crystal's relaxation moved far from the starting structure.", "The magnetic order is undecided, since no order with opposed spins was tried.", "We don't give the energy above the hull, which is in doubt."]}, "run_times": {"this_property": ["r²SCAN single point with electric field gradients (14 atoms, 280 k-points, spin-polarised): 8.8 min on 16 vCPUs (Intel Xeon).", "r²SCAN single point with electric field gradients on a coarser k-mesh as a check (14 atoms, 140 k-points, spin-polarised): 2.9 min on 16 vCPUs (Intel Xeon).", "r²SCAN single point (14 atoms, 140 k-points, spin-polarised): 14 min on 16 vCPUs (AMD EPYC).", "Together these used 6.8 vCPU-hours."]}}